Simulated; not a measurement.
{"formula": "Sc4O", "space_group": "Cmce", "property": "electric field gradients and quadrupole couplings", "method": {"name": "r²SCAN", "program": "dft", "known_error": "In our tests on 74 crystals, none a known magnet or with a U, 83 quadrupole couplings lay typically 10% from the measured ones, but small ones can be far off, and in four salts with nearly degenerate d orbitals Fe's Mössbauer splittings were mostly 1.6 to 3 times too large."}, "notes": ["The gradients are for atoms at rest. Vzz is the tensor's principal value of largest size. A coupling is the size of eQVzz/h, for the isotope's tabulated quadrupole moment Q (Stone, IAEA, INDC(NDS)-0833, 2021). A site's number counts its element's sites in the structure's order.", "The gradients are those of the magnetic state, whose order, uneven filling of the orbitals or slight distortion can give a site a gradient or an asymmetry that the structure's symmetry forbids. Where it makes a site's atoms differ, the largest is given. An NQR line leaves out the hyperfine field of that order, which would split it.", "The remaining notes are on the crystal's structure and ground state.", "r²SCAN can give a metal moments that are too large, or that the real one lacks, and can choose the wrong order."], "caution": "Some of these results are doubtful; see the notes after them.", "values": {"sites": {"Sc1": {"Vzz_1e21_V_per_m2": -1.31, "asymmetry": 0.08, "Vzz_axis": "at 23° to its shortest bond (to O)", "isotope": "45Sc", "quadrupole_coupling_size_MHz": 6.94, "highest_NQR_line_MHz": 1.49}, "Sc2": {"Vzz_1e21_V_per_m2": -0.8, "asymmetry": 0.78, "Vzz_axis": "towards a neighbouring O", "isotope": "45Sc", "quadrupole_coupling_size_MHz": 4.23, "highest_NQR_line_MHz": 0.848}, "O": {"Vzz_1e21_V_per_m2": -0.47, "asymmetry": 0.27, "isotope": "17O", "quadrupole_coupling_size_MHz": 0.291, "highest_NQR_line_MHz": 0.086}}}, "structure": {"cell": {"a": 6.4, "b": 11.4, "c": 5.305}, "sites": [["Sc", "8e", 0.25, 0.0706, 0.25], ["Sc", "8f", 0, 0.1681, 0.7818], ["O", "4a", 0, 0, 0]], "relaxed_in": "r²SCAN", "starting_structure": "a calculated one from the Alexandria database"}, "ground_state": {"method": "r²SCAN", "program": "dft", "energy_above_hull_meV_per_atom": 20, "magnetic_order": "ferromagnetic", "kind_of_order_is_decided_in_this_method": false}, "notes_on_the_results": {"notes": ["At O, a coarser mesh of k-points may change the gradient by up to a quarter, or by 0.04 × 10²¹ V/m² where it is small.", "The remaining notes are on the crystal's structure and ground state.", "The magnetic order is undecided, since the lowest states are too close to rank with confidence."]}, "run_times": {"this_property": ["r²SCAN single point with electric field gradients, 2 runs (10 atoms, spin-polarised): 23 s (960 k-points) and 83 s (2,048 k-points) on 16 vCPUs (AMD EPYC)."]}}